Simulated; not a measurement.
{"material": "Pnma FeB(210) on P4/nmm ZrSiS(001)", "family": "joints between two conductors", "design": {"substrate": "ZrSiS", "film": "FeB", "fit": 1}, "method": "One abrupt interface between two stoichiometric slabs in vacuum, at 0 K, with the film strained to the substrate. Indices are on the axes of each space group's standard setting. Each crystal was relaxed beforehand in r²SCAN+rVV10 in VASP. The learned potential PET-MAD ranked its faces and endings, and with D3 chose the arrangement, and but for magnetic metals and some other magnets set the film's thinning and inner displacements and each slab's far face, which DFT holds as they are. r²SCAN+rVV10 in our DFT code (PAW, 480 eV, dipole correction) relaxed up to 6 Å on each side of the interface, and the same atoms of each slab alone, for up to three pairs of endings. The values are those of the pair with the highest work of separation less the cost of its two cuts, which is the potential's less what the bare slabs gain in DFT.", "check_against_measurements": {"summary": "The works were compared with published values for 30 pairs. The 6 pairs of solid elements, whose values rest on estimated surface energies, were 0.27 J/m² off (root mean square), but the 24 of a metal on a carbide, nitride or boride, mostly measured as liquid drops and then raised by 28% (the median by which the solid metals' calculated surface energies exceed their liquids' measured surface tensions), were 1.3 J/m² too high on average, and their differences hardly beat predicting none (1.15 against 1.26 J/m²). The work functions of 41 faces, nearly all of elements, were 0.31 eV off, and 0.11 eV too low on average. Works between other compounds, and the distance, are unchecked. About a fifth of the library was added after this comparison: most of its magnets, ordered alloys and semimetals, every crystal of over 24 atoms, and those with Pr, Nd or a noble gas.", "properties": {"work of separation": {"bar": "missed, with an error in a change of 1.18 J/m², against a bar of 0.45 and 1.44 for predicting no change", "least_change_taken_as_resolved": "1.45 J/m²"}, "contact potential": {"bar": "missed, with an error in a change of 0.41 eV, against a bar of 0.30 and 0.82 for predicting no change", "least_change_taken_as_resolved": "0.45 eV"}}}, "warnings": ["r²SCAN often makes a magnetic metal's moments too large, as it may FeB's.", "Nothing tests how far the two crystals would react in time, or whether this interface could be grown. Other faces, endings or oxygen contents can give very different values."], "caution": "Some of these results are doubtful; see the notes after them.", "substrate": {"formula": "ZrSiS", "space_group": "P4/nmm", "lattice_lengths_A": [3.544, 3.544, 8.116], "face": "(001)", "cells_in_the_ending": 1, "outer_planes_before_relaxing": "S, Zr at 0.9 Å", "on_the_relaxed_bare_face": "each element's outermost atom lies at a depth of 0.0 Å for S, 1.0 Å for Zr and 3.1 Å for Si", "bare_work_function_eV": 4.84}, "film": {"formula": "FeB", "space_group": "Pnma", "lattice_lengths_A": [5.477, 2.916, 4.067], "face": "(210)", "cells_in_the_ending": 1, "outer_planes_before_relaxing": "Fe₂B₂, Fe₂B₂ at 0.6 Å, Fe₂B₂ at 2.1 Å, Fe₂B₂ at 2.6 Å", "on_the_relaxed_bare_face": "each element's outermost atom lies at a depth of 0.0 Å for B and 0.3 Å for Fe", "note": "The lattice lengths are the unstrained crystal's, and the bare levels the strained film's.", "bare_work_function_eV": 5.1}, "fit": "2 cells of FeB(210) on 5 of ZrSiS(001), with [001] along [120], in 62.8 Å² and 156 atoms; the film is strained by −0.9% and −2.6% in the plane and +1.9% along its normal", "values": {"work_of_separation_J_per_m2": 0.78, "shortest_distance_across_A": 2.25, "contact_potential_eV": 0.26}, "standard_errors": {}, "definitions": {"work_of_separation_J_per_m2": "The energy to part the interface into two relaxed slabs, with the film still strained.", "shortest_distance_across_A": "The shortest distance between an atom of the substrate and one of the film.", "contact_potential_eV": "The film's work function less the substrate's, on the bare faces that join."}, "search": ["the learned potential PET-MAD, with D3's dispersion, relaxed 32 placings, and has a work of separation of 1.68 J/m² for this one", "ZrSiS ends, before relaxing and in one cell of its face, in S, Zr at 0.9 Å", "FeB ends, before relaxing and in one cell of its face, in Fe₂B₂, Fe₂B₂ at 0.6 Å, Fe₂B₂ at 2.1 Å, Fe₂B₂ at 2.6 Å", "the potential has no spin, and was given Cr in place of Fe", "in the search, magnetic FeB kept its bulk's structure throughout"], "other_endings": [], "bonding": "shortest distance across 2.25 Å (B–S, the film's atom first); contacts within 1.17 times their covalent radii and 0.7 Å of both atoms' shortest: Fe–S 9.6 per nm² at 2.28–2.75 Å, B–Zr 1.6 per nm² at 2.87 Å, Fe–Zr 1.6 per nm² at 3.55 Å", "magnetism": ["bulk FeB is ferromagnetic, with 2.2 µB on Fe and 2.0 µB for each formula unit, which came lowest from 10 collinear starts in VASP's r²SCAN before it was relaxed, by 5 meV for each magnetic atom; longer and non-collinear orders weren't tried, and the real crystal's may differ", "in our DFT code's spheres, which differ from VASP's, its magnetic atoms nearest the interface have 1.6 to 2.2 µB on Fe, against 1.9 to 2.1 µB on Fe at the bare face; inside the slab they have 1.9 to 2.0 µB on Fe", "with spins started as in the bulk, the joined cell has 94.4 µB, and its parts 94.1"], "moments_of_the_structures_atoms_bohr_magnetons": [-0.0, -0.0, -0.0, -0.0, -0.0, -0.0, -0.0, 0.0, 0.0, 0.0, -0.01, 0.01, -0.0, -0.0, -0.0, -0.0, 0.0, -0.0, -0.0, -0.0, 0.0, 0.0, -0.01, -0.01, -0.0, -0.0, -0.0, -0.0, 0.0, -0.0, -0.0, 0.0, 0.0, -0.0, -0.01, 0.0, -0.0, -0.0, -0.0, -0.0, -0.0, -0.0, -0.0, 0.0, 0.0, -0.0, 0.01, -0.0, -0.0, -0.0, -0.0, -0.0, 0.0, -0.0, -0.0, -0.0, 0.0, 0.0, -0.01, 0.02, -0.14, -0.14, 2.52, 2.52, 2.09, 2.08, -0.06, -0.06, -0.06, -0.06, 2.03, 2.03, 2.04, 2.04, -0.06, -0.06, -0.05, -0.05, 2.02, 2.03, 2.01, 2.02, -0.05, -0.05, -0.06, -0.06, 1.98, 1.92, 1.93, 2.02, -0.05, -0.05, -0.06, -0.07, 2.11, 2.07, 1.99, 2.03, -0.05, -0.06, -0.05, -0.05, 2.18, 1.78, 2.02, 2.04, -0.08, -0.08, -0.14, -0.14, 2.52, 2.52, 2.09, 2.09, -0.06, -0.06, -0.06, -0.06, 2.03, 2.03, 2.05, 2.04, -0.06, -0.06, -0.05, -0.05, 2.04, 2.03, 2.01, 2.01, -0.05, -0.05, -0.05, -0.06, 1.98, 2.03, 2.01, 1.95, -0.05, -0.05, -0.07, -0.06, 2.06, 2.1, 1.9, 1.95, -0.06, -0.05, -0.07, -0.06, 1.64, 2.06, 1.8, 1.81, -0.08, -0.1], "structure": {"cell_A": [[3.544, 7.088, 0.0], [-7.088, 3.544, 0.0], [0.0, 0.0, 40.32]], "symbols": "S Zr Si Si Zr S S Zr Si Si Zr S S Zr Si Si Zr S S Zr Si Si Zr S S Zr Si Si Zr S S Zr Si Si Zr S S Zr Si Si Zr S S Zr Si Si Zr S S Zr Si Si Zr S S Zr Si Si Zr S B B Fe Fe Fe Fe B B B B Fe Fe Fe Fe B B B B Fe Fe Fe Fe B B B B Fe Fe Fe Fe B B B B Fe Fe Fe Fe B B B B Fe Fe Fe Fe B B B B Fe Fe Fe Fe B B B B Fe Fe Fe Fe B B B B Fe Fe Fe Fe B B B B Fe Fe Fe Fe B B B B Fe Fe Fe Fe B B B B Fe Fe Fe Fe B B", "substrate_atoms": 60, "positions_from_the_learned_potential_A": [[-1.77, 3.55, 6.67], [-3.54, 5.32, 7.62], [-3.55, 3.54, 9.78], [-1.77, 5.32, 9.79], [-1.77, 3.54, 11.95], [-3.54, 5.32, 12.83], [-1.77, 3.54, 14.81], [-3.54, 5.32, 15.7], [-3.55, 3.54, 17.86], [-1.77, 5.31, 17.86], [-1.77, 3.49, 20.03], [-3.47, 5.33, 20.84], [-1.77, 7.09, 6.67], [-3.54, 8.86, 7.62], [-3.55, 7.09, 9.78], [-1.77, 8.86, 9.79], [-1.77, 7.09, 11.95], [-3.54, 8.86, 12.83], [-1.77, 7.09, 14.81], [-3.54, 8.86, 15.7], [-3.54, 7.09, 17.85], [-1.78, 8.86, 17.86], [-1.79, 7.06, 20.01], [-3.52, 8.88, 20.94], [-5.31, 3.55, 6.67], [0.0, 1.77, 7.62], [3.54, 7.09, 9.78], [-5.32, 5.32, 9.79], [-5.32, 3.54, 11.95], [0.0, 1.77, 12.83], [-5.32, 3.54, 14.81], [0.0, 1.77, 15.7], [3.54, 7.09, 17.87], [-5.31, 5.32, 17.86], [-5.31, 3.56, 20.03], [-0.0, 1.79, 20.79], [1.77, 3.55, 6.67], [0.0, 5.32, 7.62], [-0.0, 3.54, 9.78], [1.77, 5.32, 9.79], [-5.32, 7.09, 11.95], [0.0, 5.32, 12.83], [-5.32, 7.09, 14.81], [0.0, 5.32, 15.7], [0.01, 3.54, 17.86], [1.77, 5.32, 17.87], [-5.27, 7.11, 20.04], [-0.01, 5.26, 20.88], [1.77, 7.09, 6.67], [-3.54, 1.77, 7.62], [-0.0, 7.09, 9.78], [-1.77, 1.77, 9.79], [1.77, 7.09, 11.95], [-3.54, 1.77, 12.83], [1.77, 7.09, 14.81], [-3.54, 1.77, 15.7], [-0.0, 7.08, 17.86], [-1.78, 1.76, 17.86], [1.74, 7.09, 20.05], [-0.08, 8.87, 21.01], [-3.94, 8.9, 33.65], [0.09, 8.09, 33.65], [-1.81, 9.01, 33.51], [1.27, 6.31, 33.51], [1.8, 3.84, 33.07], [-1.28, 6.54, 33.07], [-3.16, 7.5, 32.92], [-0.1, 4.76, 32.92], [-2.05, 7.96, 31.62], [1.97, 7.14, 31.62], [0.07, 8.07, 31.47], [-3.93, 8.92, 31.47], [-3.41, 6.44, 31.03], [0.6, 5.59, 31.03], [-1.28, 6.56, 30.89], [1.78, 3.82, 30.89], [-0.17, 7.01, 29.58], [-3.23, 9.75, 29.58], [1.96, 7.13, 29.44], [-2.05, 7.98, 29.44], [-1.52, 5.5, 29.0], [-4.6, 8.2, 29.0], [0.6, 5.61, 28.85], [-3.42, 6.43, 28.85], [1.71, 6.07, 27.55], [-1.35, 8.81, 27.55], [-3.25, 9.73, 27.4], [-0.17, 7.03, 27.4], [0.36, 4.56, 26.96], [-2.72, 7.26, 26.96], [-4.6, 8.22, 26.82], [-1.54, 5.48, 26.82], [-3.49, 8.68, 25.51], [0.53, 7.86, 25.51], [-1.37, 8.79, 25.37], [1.71, 6.09, 25.37], [-4.85, 7.16, 24.93], [-0.84, 6.31, 24.93], [-2.72, 7.27, 24.78], [0.34, 4.54, 24.78], [-1.61, 7.73, 23.48], [2.41, 6.92, 23.48], [0.52, 7.85, 23.33], [-3.49, 8.69, 23.33], [-2.96, 6.22, 22.89], [1.04, 5.37, 22.89], [-0.84, 6.33, 22.75], [-4.86, 7.15, 22.75], [-5.71, 5.35, 33.65], [-1.68, 4.54, 33.65], [-3.58, 5.47, 33.51], [-0.5, 2.77, 33.51], [0.03, 0.29, 33.07], [-3.05, 2.99, 33.07], [-4.93, 3.95, 32.92], [-1.87, 1.22, 32.92], [-3.82, 4.41, 31.62], [0.2, 3.6, 31.62], [-1.7, 4.53, 31.47], [-5.71, 5.37, 31.47], [-5.18, 2.89, 31.03], [-1.17, 2.05, 31.03], [-3.05, 3.01, 30.89], [0.01, 0.28, 30.89], [-1.94, 3.47, 29.58], [-5.01, 6.2, 29.58], [0.18, 3.59, 29.44], [-3.82, 4.43, 29.44], [-3.3, 1.95, 29.0], [-6.38, 4.65, 29.0], [-1.17, 2.07, 28.85], [-5.19, 2.88, 28.85], [-0.06, 2.53, 27.55], [-3.12, 5.26, 27.55], [-5.02, 6.19, 27.4], [-1.94, 3.49, 27.4], [-1.41, 1.01, 26.96], [-4.49, 3.71, 26.96], [-6.37, 4.67, 26.82], [-3.31, 1.94, 26.82], [-5.26, 5.13, 25.51], [-1.24, 4.32, 25.51], [-3.14, 5.25, 25.37], [-0.06, 2.55, 25.37], [-6.62, 3.61, 24.93], [-2.61, 2.77, 24.93], [-4.49, 3.73, 24.78], [-1.43, 1.0, 24.78], [-3.38, 4.19, 23.48], [0.64, 3.38, 23.48], [-1.25, 4.31, 23.33], [-5.26, 5.15, 23.33], [-4.74, 2.67, 22.89], [-0.73, 1.83, 22.89], [-2.61, 2.79, 22.75], [-6.63, 3.6, 22.75]], "relaxed_positions_A": [[-1.77, 3.55, 6.67], [-3.54, 5.32, 7.62], [-3.55, 3.54, 9.78], [-1.77, 5.32, 9.79], [-1.77, 3.54, 11.95], [-3.54, 5.32, 12.83], [-1.77, 3.54, 14.81], [-3.54, 5.32, 15.7], [-3.56, 3.57, 17.88], [-1.78, 5.34, 17.87], [-1.79, 3.57, 20.04], [-3.53, 5.39, 20.89], [-1.77, 7.09, 6.67], [-3.54, 8.86, 7.62], [-3.55, 7.09, 9.78], [-1.77, 8.86, 9.79], [-1.77, 7.09, 11.95], [-3.54, 8.86, 12.83], [-1.77, 7.09, 14.81], [-3.54, 8.86, 15.7], [-3.55, 7.1, 17.86], [-1.78, 8.89, 17.87], [-1.81, 7.12, 20.01], [-3.55, 8.89, 20.88], [-5.31, 3.55, 6.67], [0.0, 1.77, 7.62], [3.54, 7.09, 9.78], [-5.32, 5.32, 9.79], [-5.32, 3.54, 11.95], [0.0, 1.77, 12.83], [-5.32, 3.54, 14.81], [0.0, 1.77, 15.7], [3.53, 7.11, 17.87], [-5.32, 5.34, 17.87], [-5.34, 3.59, 20.04], [-0.06, 1.83, 20.85], [1.77, 3.55, 6.67], [0.0, 5.32, 7.62], [-0.0, 3.54, 9.78], [1.77, 5.32, 9.79], [-5.32, 7.09, 11.95], [0.0, 5.32, 12.83], [-5.32, 7.09, 14.81], [0.0, 5.32, 15.7], [-0.01, 3.57, 17.87], [1.76, 5.34, 17.87], [-5.32, 7.14, 20.03], [0.01, 5.4, 20.91], [1.77, 7.09, 6.67], [-3.54, 1.77, 7.62], [-0.0, 7.09, 9.78], [-1.77, 1.77, 9.79], [1.77, 7.09, 11.95], [-3.54, 1.77, 12.83], [1.77, 7.09, 14.81], [-3.54, 1.77, 15.7], [-0.01, 7.11, 17.87], [-1.79, 1.8, 17.87], [1.75, 7.13, 20.02], [-0.08, 8.96, 21.0], [-3.91, 8.85, 33.65], [0.11, 8.04, 33.65], [-1.79, 8.97, 33.51], [1.29, 6.27, 33.51], [1.82, 3.79, 33.07], [-1.26, 6.49, 33.07], [-3.14, 7.45, 32.93], [-0.08, 4.72, 32.93], [-2.03, 7.91, 31.62], [1.99, 7.1, 31.62], [0.09, 8.03, 31.48], [-3.91, 8.87, 31.48], [-3.39, 6.39, 31.04], [0.62, 5.55, 31.04], [-1.26, 6.51, 30.89], [1.8, 3.78, 30.89], [-0.15, 6.97, 29.58], [-3.21, 9.7, 29.58], [1.98, 7.09, 29.44], [-2.03, 7.93, 29.44], [-1.5, 5.45, 29.0], [-4.58, 8.15, 29.0], [0.62, 5.57, 28.86], [-3.4, 6.38, 28.86], [1.73, 6.03, 27.55], [-1.33, 8.76, 27.55], [-3.23, 9.69, 27.41], [-0.15, 6.99, 27.41], [0.38, 4.51, 26.95], [-2.71, 7.21, 26.94], [-4.59, 8.17, 26.83], [-1.51, 5.46, 26.84], [-3.47, 8.65, 25.52], [0.54, 7.8, 25.55], [-1.34, 8.73, 25.39], [1.74, 6.05, 25.38], [-4.83, 7.12, 24.97], [-0.82, 6.28, 24.96], [-2.7, 7.26, 24.75], [0.36, 4.49, 24.8], [-1.61, 7.66, 23.36], [2.45, 6.88, 23.4], [0.51, 7.79, 23.42], [-3.49, 8.68, 23.28], [-3.0, 6.13, 23.0], [1.01, 5.34, 23.01], [-0.89, 6.19, 22.81], [-4.86, 7.14, 22.86], [-5.69, 5.31, 33.65], [-1.66, 4.5, 33.65], [-3.56, 5.43, 33.51], [-0.48, 2.73, 33.51], [0.05, 0.25, 33.07], [-3.03, 2.95, 33.07], [-4.91, 3.91, 32.93], [-1.85, 1.18, 32.93], [-3.8, 4.37, 31.62], [0.22, 3.56, 31.62], [-1.68, 4.49, 31.48], [-5.69, 5.33, 31.48], [-5.16, 2.85, 31.04], [-1.15, 2.01, 31.04], [-3.03, 2.97, 30.89], [0.03, 0.23, 30.89], [-1.92, 3.43, 29.58], [-4.98, 6.16, 29.58], [0.21, 3.54, 29.44], [-3.8, 4.39, 29.44], [-3.28, 1.91, 29.0], [-6.35, 4.61, 29.0], [-1.15, 2.03, 28.86], [-5.17, 2.84, 28.86], [-0.04, 2.48, 27.55], [-3.1, 5.22, 27.55], [-5.0, 6.15, 27.41], [-1.92, 3.45, 27.41], [-1.4, 0.97, 26.97], [-4.46, 3.67, 26.98], [-6.36, 4.61, 26.85], [-3.28, 1.9, 26.85], [-5.23, 5.1, 25.58], [-1.23, 4.26, 25.56], [-3.11, 5.21, 25.38], [-0.04, 2.49, 25.4], [-6.6, 3.56, 25.0], [-2.6, 2.71, 25.01], [-4.47, 3.67, 24.83], [-1.41, 0.93, 24.79], [-3.34, 4.13, 23.47], [0.64, 3.32, 23.43], [-1.28, 4.23, 23.49], [-5.23, 5.13, 23.5], [-4.69, 2.62, 23.08], [-0.69, 1.79, 23.04], [-2.53, 2.73, 22.87], [-6.51, 3.6, 22.92]], "largest_force_eV_per_A": 0.073}, "notes_on_the_results": {"warnings": ["ZrSiS has few states at its Fermi level, which its faces, strain or doping can therefore move, and it's calculated without spin–orbit coupling."]}, "run_times": ["structure search with the learned potential PET-MAD and D3 (156 atoms): 132 s on 16 vCPUs (AMD EPYC).", "r²SCAN+rVV10 relaxation of a slab in our DFT code, 3 runs (60 to 156 atoms): 49 to 1,062 s each on 16 vCPUs (Intel Xeon).", "r²SCAN+rVV10 single point of a slab in our DFT code (156 atoms): 378 s on 60 vCPUs (Intel Xeon).", "r²SCAN+rVV10 single point of a slab in our DFT code, 2 runs (60 to 96 atoms): 95 to 147 s each on 16 vCPUs (Intel Xeon)."]}